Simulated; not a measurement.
{"formula": "Ca2PtCu3Ga4", "space_group": "P-4m2", "property": "relaxed structure and formation energy", "method": {"name": "r²SCAN", "program": "dft", "known_error": "On alloys and other crystals with few anions or none in our tests, it missed measured formation enthalpies by 0.05 eV per atom and volumes by 1.5% on average. Its competing phases and elements may have used any of our builds. Put on one zero, their energies agreed within 0.13 meV per atom in nine of ten, but about one magnetic run in fifty ended in another state."}, "notes": ["A learned potential took the relaxation's first steps, and DFT finished it. No distortion of lower symmetry was looked for, except any that an order of spins or orbitals brings, so the crystal may be unstable against one.", "The values with spin–orbit coupling rest on a further run, with no atom moved. All the others leave it out.", "The hull is built from a list of measured and predicted phases of these elements, in the same method. Most of those were relaxed by a learned potential and then loosely by DFT, which in a few left the potential's cell as it was.", "In our tests the cohesive energies of 22 transition metals missed by 0.4 eV per atom on average, and a compound carries its elements' errors in proportion.", "The states at the Fermi level are averaged over about 0.1 eV.", "A label such as Cu1 counts that element's sites, in the structure's order.", "The formation energy is relative to fcc Ca, fcc Pt, fcc Cu and α-Ga.", "Our list of phases has no other structure of this formula, so none was compared."], "values": {"formation_energy_eV_per_atom": -0.489, "energy_above_hull_meV_per_atom": 37, "cohesive_energy_eV_per_atom": 3.78, "band_gap_eV": 0.0, "states_at_fermi_level_per_eV_per_atom": 0.42, "unenhanced_sommerfeld_coefficient_mJ_per_K2_per_mol_of_atoms": 0.98, "density_g_per_cm3": 7.01, "volume_Å3_per_atom": 17.64, "magnetic_order": "none", "formation_energy_with_spin_orbit_eV_per_atom": -0.484, "band_gap_with_spin_orbit_eV": 0.0, "states_at_fermi_level_with_spin_orbit_per_eV_per_atom": 0.41, "dimensions_of_bonding": 3, "is_polar": false, "nearest_neighbours_Å": {"Cu–Ga": 2.43, "Pt–Ga": 2.49, "Ca–Cu": 3.13}, "neighbours": {"Ca": "6 Cu (4 at 3.13 and 2 at 3.36 Å), 8 Ga (4 at 3.16 and 4 at 3.30 Å) and 2 Pt at 3.36 Å", "Pt": "4 Ga at 2.49 Å, 4 Cu at 2.90 Å and 4 Ca at 3.36 Å [distorted cuboctahedron]", "Cu1": "4 Ga at 2.49 Å, 4 Pt at 2.90 Å and 4 Ca at 3.36 Å [distorted cuboctahedron]", "Cu2": "5 Ga (1 at 2.43 and 4 at 2.48 Å) and 4 Ca at 3.13 Å", "Ga1 and Ga2": "4 Cu at 2.48 Å, 4 Ga at 2.90 Å and 4 Ca at 3.30 Å [distorted cuboctahedron]", "Ga3": "3 Cu (1 at 2.43 and 2 at 2.49 Å), 2 Pt at 2.49 Å and 4 Ca at 3.16 Å"}, "lowest_mixture_of_other_formulas": [{"formula": "CaCu9Ga4", "space_group": "I4/mcm", "share_of_atoms": 0.467, "formation_energy_eV_per_atom": -0.201, "structure_is_from": "Alexandria"}, {"formula": "CaGa2", "space_group": "P6_3/mmc", "share_of_atoms": 0.2, "formation_energy_eV_per_atom": -0.601, "structure_is_from": "the Materials Project"}, {"formula": "CaPtGa", "space_group": "Pnma", "share_of_atoms": 0.2, "formation_energy_eV_per_atom": -0.989, "structure_is_from": "the Materials Project"}, {"formula": "CaPtGa2", "space_group": "Cmcm", "share_of_atoms": 0.133, "formation_energy_eV_per_atom": -0.853, "structure_is_by_analogy": true}], "energy_above_that_mixture_meV_per_atom": 37}, "structure": {"cell": {"a": 4.104, "c": 10.473}, "sites": [["Ca", "2g", 0, 0.5, 0.2538], ["Pt", "1a", 0, 0, 0], ["Cu", "1b", 0.5, 0.5, 0], ["Cu", "2g", 0, 0.5, 0.6338], ["Ga", "1c", 0.5, 0.5, 0.5], ["Ga", "1d", 0, 0, 0.5], ["Ga", "2g", 0, 0.5, 0.8658]], "relaxed_in": "r²SCAN", "before_relaxation": {"source": "a calculated one from the Alexandria database", "space_group": "P-4m2", "cell": {"a": 4.141, "c": 10.633}, "sites": [["Ca", "2g", 0, 0.5, 0.2547], ["Pt", "1a", 0, 0, 0], ["Cu", "1b", 0.5, 0.5, 0], ["Cu", "2g", 0, 0.5, 0.6348], ["Ga", "1c", 0.5, 0.5, 0.5], ["Ga", "1d", 0, 0, 0.5], ["Ga", "2g", 0, 0.5, 0.8645]]}}, "notes_on_the_results": {"notes": ["No lower state came from starting with parallel spins."]}, "run_times": {"relaxation_and_ground_state": ["The learned potential PET-MAD, first guess at the structure, which DFT may not use (10 atoms): 13 s on 4 vCPUs (Intel Xeon).", "r²SCAN single point, 5 runs (10 atoms): from 12 s (196 k-points, light settings) to 31 s (486 k-points) on 4 vCPUs (AMD EPYC), summing to 1.7 min.", "r²SCAN relaxation, 2 runs (10 atoms): 10 s (486 k-points, 5 steps) and 14 s (256 k-points, 6 steps) on 16 vCPUs (AMD EPYC).", "r²SCAN single point with band energies (10 atoms, 256 k-points, bands at 126 k-points): 17 s on 16 vCPUs (AMD EPYC).", "r²SCAN single point with density of states (10 atoms, 147 k-points, 1,176-point k-mesh for the density of states): 30 s on 4 vCPUs (AMD EPYC).", "r²SCAN+SOC single point with density of states (10 atoms, 147 k-points, 1,176-point k-mesh for the density of states): 47 s on 16 vCPUs (AMD EPYC).", "Together these used 33 vCPU-minutes."]}}